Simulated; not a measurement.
{"formula": "Cu2Sb", "space_group": "P4/nmm", "property": "vacancy", "of": {"defect": "Sb vacancy", "ends_as": "Cu on Sb's site beside a vacancy of Cu", "charge": 0}, "method": {"name": "r²SCAN supercell, relaxed in a fixed cell", "program": "dft", "known_error": "In 25 pure metals the vacancy's energy was 0.3 eV from the measured one on average and up to 1.1 eV off; no alloy or metallic compound was checked, and of magnetic compounds only two oxides, whose O vacancies were 0.3 and 0.9 eV too high."}, "notes": ["It is in a supercell of 48 atoms that repeats every 10.0 Å.", "The values leave out spin–orbit coupling."], "caution": "Some of these results are doubtful; see the notes after them.", "values": {"formation_energy_with_its_atom_put_in_its_element_eV": 0.8, "the_same_with_no_atom_moved_eV": 1.74, "element_as": "rhombohedral Sb (space group R-3m)", "change_of_net_moment_muB": 0.0}, "structure": {"origin_choice": 2, "cell": {"a": 3.999, "c": 6.057}, "sites": [["Cu", "2a", 0.75, 0.25, 0], ["Cu", "2c", 0.25, 0.25, 0.2654], ["Sb", "2c", 0.25, 0.25, 0.7016]], "relaxed_in": "r²SCAN", "starting_structure": "a measured one from the Crystallography Open Database"}, "ground_state": {"method": "r²SCAN", "program": "dft", "energy_above_hull_meV_per_atom": 31, "magnetic_order": "none"}, "notes_on_the_results": {"notes": ["The energy with no atom moved is rough, since it adds the gain by relaxing as found on the relaxation's coarser k-points.", "Relaxing moves the nearest atoms: 9 Cu by between 2.30 Å inwards and 0.02 Å outwards. That counts only the distance from the site, and the whole move is up to 2.99 Å. One Cu atom moves into the empty site and leaves its own, so the defect is an antisite beside a vacancy of Cu. The distances that shorten by 0.4 Å or more, to under 3.6 Å, are 4 Cu–Cu from 4.88 to 2.49 Å, 4 Cu–Cu from 4.01 to 2.65 Å and 1 Cu–Cu from 6.06 to 3.09 Å.", "The final run's finer k-points raised the vacancy's energy by 0.14 eV, which is included. A learned potential (PET-OMat) gave DFT its first guess. It also pushed the atoms around this vacancy to look for other minima, and the lowest that it reached in that way led DFT to the form that counts. Such a search can miss a still lower one. Also relaxed: the same site from its first guess, 0.58 eV higher (its largest move is Cu's 0.32 Å). That comparison is only on the relaxation's coarser k-points.", "The crystal lies above a mixture that has elemental Sb, so Sb's chemical potential in it may be above the element's, which would raise the energy by as much."]}, "run_times": {"this_property": ["The learned potential PET-OMat, relaxations of a supercell with a vacancy (47 atoms, 1 defect position): 29 s on 16 vCPUs (AMD EPYC).", "r²SCAN relaxation in a fixed cell, 4 runs (3×3×3 k-mesh): from 37 s (47 atoms, 5 steps) to 52 s (47 atoms, 4 steps) on 16 vCPUs, summing to 2.9 min.", "r²SCAN single point, 7 runs (47 atoms): from 33 s (3×3×3 k-mesh, spin-polarised) to 1.9 min (192 k-points) on 16 vCPUs (Intel Xeon), summing to 7.5 min.", "r²SCAN single point, 3 runs: from 10 s (6 atoms, 216 k-points) to 71 s (47 atoms, 3×3×3 k-mesh) on 4 vCPUs (Intel Xeon), summing to 2.0 min.", "Together these used 3.0 vCPU-hours.", "Its runs, timed or not, include those on the perfect crystal, but not any shared ones behind its element's energy."]}}